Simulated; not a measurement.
{"formula": "Y0.75Sc0.25B2", "space_group": "P6/mmm", "property": "random alloy", "of": {"alloy": "Y1-xScxB2", "x": 0.25}, "method": {"name": "r²SCAN on a special quasirandom cell of 60 atoms, at 0 K and without the entropy of mixing", "program": "The DFT code, and icet 4.0 for the arrangement", "known_error": "We have no test on such alloys, and in our tests on eight alloys of two metals, the mixing energy missed the measured or fitted one by 17 meV per atom on average, and by 48 in Cu–Au."}, "notes": ["Neither end member was found to have moments, and the cell was calculated without spin.", "The distances are means over each shared site's 12 nearest atoms.", "Our list of phases has no other structure of this formula, so none was compared."], "structure": {"cell": {"a": 3.262, "c": 3.792}, "sites": [[{"Y": 0.75, "Sc": 0.25}, "1a", 0, 0, 0], ["B", "2d", "1/3", "2/3", 0.5]], "relaxed_in": "r²SCAN", "starting_structure": "one between the relaxed YB2 and ScB2, both begun in the structure of YB2, which is a measured one from the Crystallography Open Database"}, "values": {"mixing_energy_meV_per_atom": 24.3, "interaction_parameter_eV_per_shared_site": 0.389, "formation_energy_eV_per_atom": -0.673, "density_g_per_cm3": 4.73, "volume_Å3_per_atom": 11.65, "volume_above_vegards_law_percent": 0.4, "mean_nearest_neighbour_distances_Å": {"Y–B": 2.68, "Sc–B": 2.64}}, "ground_state": {"method": "r²SCAN", "program": "dft", "energy_above_hull_meV_per_atom": 24}, "notes_on_the_results": {"notes": ["The mixing energy takes the end members on the cell's own k-points, and would be 24.4 meV per atom with them on their usual meshes. In our tests on small cells of metals, the k-points left errors of up to 4 meV per atom in the mixing energy.", "The structure is the supercell's average, in YB2's symmetry, and the atoms lie up to 0.09 Å from its sites. A learned potential took the relaxation's first steps, and DFT finished it.", "The formation energy is relative to hcp Sc (ferromagnetic in r²SCAN, unlike the real metal; the moments lower it by about 40 meV per atom), hcp Y (ferromagnetic in r²SCAN, unlike the real metal; the moments lower it by about 40 meV per atom) and α-rhombohedral B."]}, "run_times": {"this_property": ["r²SCAN single point, 10 runs (3 atoms): from 3 s (294 k-points, spin-polarised) to 26 s (3,000 k-points) on 4 vCPUs (AMD EPYC), summing to 79 s.", "r²SCAN single point (60 atoms, 150 k-points): 2.0 min on 16 vCPUs (AMD EPYC).", "r²SCAN relaxation, 4 runs (3 atoms): from 4 s (1,210 k-points, 5 steps) to 13 s (8,379 k-points, 4 steps) on 4 vCPUs (AMD EPYC), summing to 30 s.", "r²SCAN relaxation (60 atoms, 4×4×4 k-mesh, 4 steps): 99 s on 16 vCPUs (AMD EPYC).", "r²SCAN single point with band energies, 2 runs (3 atoms): 4 s (1,440 k-points, bands at 414 k-points) and 6 s (1,617 k-points, bands at 500 k-points) on 4 vCPUs (AMD EPYC).", "The learned potential PET-MAD, first guess at the structure, which DFT may not use (3 atoms): 10 s on 4 vCPUs (AMD EPYC).", "The learned potential PET-MAD, relaxations of the shaken end members, with the choice of their supercell (60 atoms): 38 s on 4 vCPUs (AMD EPYC).", "icet and the learned potential PET-MAD, search for a special quasirandom structure, and its relaxation to start DFT from (60 atoms): 37 s on 4 vCPUs (AMD EPYC).", "Together these used 73 vCPU-minutes.", "Its runs, timed or not, include those on its pure end members."]}}